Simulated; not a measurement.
{"material": "SrHf₀.₂₅Ge₀.₇₅O₃/AgNb₀.₇₅Sb₀.₂₅O₃ on SrHf₀.₂₅Ge₀.₇₅O₃(001)", "family": "junctions of perovskite oxides", "design": {"substrate": "SrHf0.25Ge0.75O3", "face": "001", "first": "SrHf0.25Ge0.75O3", "second": "AgNb0.75Sb0.25O3"}, "junction": "SrHf₀.₂₅Ge₀.₇₅O₃/AgNb₀.₇₅Sb₀.₂₅O₃ on SrHf₀.₂₅Ge₀.₇₅O₃(001)", "structure": "perovskite", "substrate": "SrHf₀.₂₅Ge₀.₇₅O₃", "face": "(001)", "method": {"program": "dft", "version": "0.2.0 for most permittivities and relaxations of superlattices", "settings": "PAW at 520 eV. Each layer is relaxed in r²SCAN as a strained bulk crystal. Its band edges are those of a dielectric-dependent hybrid, which is PBE0 with its share of exact exchange set once to the inverse of the layer's electronic permittivity in r²SCAN. r²SCAN adds the shifts from a finer k-mesh and from spin–orbit coupling. The potentials at the atoms of an r²SCAN superlattice line up the two layers, whose middles are held while the interfaces relax, and the barriers are the mean of its two interfaces'."}, "check_against_measurements": {"summary": "The barrier for holes was compared with five measured junctions (Schafranek et al., 2011; Treske et al., 2015; Baniecki et al., 2017; Kim et al., 2019; Hoffmann et al., 2026), which are too few for a verdict. Two of the five are photoemission values that their authors think 0.3 and 0.4 eV too small, and two more junctions were left out since laboratories disagree. Its mean error was 0.58 eV in a value, more than the measured values' mean size of 0.34 eV, and 0.43 eV in a change between two junctions, which beats predicting no change (0.73 eV) only through one of the five. Two barriers calculated as 1.1 eV were measured as 0.16 and 0.30 eV, and one calculated as −0.54 eV as 0.15 eV. HSE06, which hadn't been chosen beforehand, did better on the same five, with 0.37 eV in a value and 0.16 eV in a change. The barrier for electrons did worse than predicting no change, with a mean error of 1.2 eV on six junctions, whose values were derived from valence offsets and gaps, or from tunnelling fits that their authors call underestimates (Kim et al., 2017 and 2019; Cho et al., 2021). Alloys and the gaps are unchecked.", "properties": {"barrier for holes": {"bar": "missed, with too few cases, an error in a change of 0.43 eV, against a bar of 0.35 and 0.73 for predicting no change, and an error in a value of 0.58 eV, against a bar of 0.17", "least_change_taken_as_resolved": "0.75 eV"}}, "failed": {"barrier for electrons": "an error in a change of 0.83 eV, against a bar of 0.13 and 0.27 for predicting no change"}}, "warnings": "An alloy is one small ordered cell, the interfaces are undoped, and the atoms don't vibrate. Whether a layer could be grown, or would relax its strain, separate or take another structure, is untested. Each bulk layer keeps a centre of inversion, so a ferroelectric is calculated unpolarised. The superlattice's free planes can polarise. In five junctions with a titanate, barring their moves in the plane changed the r²SCAN line-up by up to 0.05 eV. Relaxed in the DFT code's r²SCAN, eleven alloys' lattice constants lay from 0.1% below to 0.8% above the interpolated ones, so an alloy's strains can be out by that much. Two B cations in equal amounts are in rock-salt order, whose gap may be far from a random alloy's. The layers share an AO plane at one interface and a BO₂ plane at the other, and the barriers are the mean of the two. Those planes leave no charge even where the cations' valences differ, so any electron gas is left out.", "definitions": "The barrier for electrons is the second layer's conduction edge less the first's, and that for holes is the first's valence edge less the second's. Of the four methods, the last is the result, and the only one that the check against measurements speaks of. The substrate only sets the lattice in the plane. Strain is positive under tension, against a lattice that in an alloy is interpolated linearly between calculated ones.", "barriers_from_the_first_layer_into_the_second_eV": {"r²SCAN": {"electrons": -1.218, "holes": -0.039}, "HSE06": {"electrons": -1.31, "holes": -0.01}, "dielectric-dependent hybrid": {"electrons": -1.483, "holes": -0.551}, "that hybrid with spin–orbit coupling": {"electrons": -1.487, "holes": -0.636}}, "calculated_alignment": "straddling (type I)", "layers": [{"material": "SrHf₀.₂₅Ge₀.₇₅O₃", "is_an_ordered_model_of_an_alloy": true, "strains_along_the_cell_vectors_in_the_plane_percent": [0.0, 0.0], "principal_strains_in_the_plane_percent": [0.0, 0.0], "strain_along_the_growth_percent": 0.55, "mean_bonds_A": {"Hf–O": 2.044, "Ge–O": 1.911}, "mean_B_O_B_angles_degrees": {"in the plane": 172.6, "across the plane": 179.9}, "electronic_permittivity_r2scan": 4.09, "share_of_exact_exchange": 0.244, "orbitals_of_the_edges_r2scan": {"valence": {"O 2p": 0.999}, "conduction": {"O 2s": 0.197, "O 2p": 0.203, "Hf 6s": 0.041, "Hf 5d": 0.007, "Ge 4s": 0.532, "Sr 5s": 0.014}}, "gap_eV": {"r²SCAN": 2.934, "HSE06": 4.011, "dielectric-dependent hybrid": 4.686, "that hybrid with spin–orbit coupling": 4.681}, "structure_before_relaxing_A": {"symbols": ["O", "O", "O", "O", "O", "O", "O", "O", "O", "O", "O", "O", "Hf", "Ge", "Ge", "Ge", "Sr", "Sr", "Sr", "Sr"], "cell": [[5.478, 0.0, 0.0], [0.0, 5.478, 0.0], [0.0, 0.0, 7.748]], "positions": [[1.23255, 1.50645, -0.193677], [3.97155, 1.23255, 0.193677], [1.50645, 4.24545, -0.193677], [4.24545, 3.97155, 0.193677], [0.273933, 0.0, 1.937], [2.465067, 2.739, 1.937], [1.23255, 1.50645, 4.067677], [3.97155, 1.23255, 3.680323], [1.50645, 4.24545, 4.067677], [4.24545, 3.97155, 3.680323], [-0.273933, 0.0, 5.811], [3.012933, 2.739, 5.811], [0.0, 0.0, 0.0], [2.739, 2.739, 0.0], [0.0, 0.0, 3.874], [2.739, 2.739, 3.874], [2.739, 0.0, 1.937], [0.0, 2.739, 1.937], [2.739, 0.0, 5.811], [0.0, 2.739, 5.811]]}, "structure_after_relaxing_A": {"symbols": ["O", "O", "O", "O", "O", "O", "O", "O", "O", "O", "O", "O", "Hf", "Ge", "Ge", "Ge", "Sr", "Sr", "Sr", "Sr"], "cell": [[5.478, 0.0, 0.0], [0.0, 5.478, 0.0], [-9.1e-05, -0.000186, 7.790945]], "positions": [[1.290189, 1.580303, 7.790212], [3.897526, 1.290297, 0.000775], [1.580383, 4.187517, 7.790169], [4.18772, 3.897511, 0.000733], [0.000989, -8.1e-05, 2.052197], [2.737707, 2.739038, 2.003434], [1.401149, 1.337931, 3.89629], [4.13991, 1.40108, 3.894569], [1.337999, 4.076733, 3.896376], [4.076759, 4.139882, 3.894655], [5.476919, -0.000105, 5.738748], [2.740202, 2.738776, 5.78751], [-0.0, -0.0, 0.0], [2.739, 2.739, 0.0], [-4.6e-05, -9.3e-05, 3.895472], [2.738954, 2.738907, 3.895472], [2.738937, -0.000118, 2.037014], [5.5e-05, 2.738911, 2.037035], [2.738972, -6.8e-05, 5.753931], [-0.000147, 2.738903, 5.753909]]}}, {"material": "AgNb₀.₇₅Sb₀.₂₅O₃", "is_an_ordered_model_of_an_alloy": true, "strains_along_the_cell_vectors_in_the_plane_percent": [-1.24, -1.24], "principal_strains_in_the_plane_percent": [-1.24, -1.24], "strain_along_the_growth_percent": 0.85, "mean_bonds_A": {"Nb–O": 1.985, "Sb–O": 1.979}, "mean_B_O_B_angles_degrees": {"in the plane": 157.1, "across the plane": 163.6}, "electronic_permittivity_r2scan": 6.3, "share_of_exact_exchange": 0.159, "orbitals_of_the_edges_r2scan": {"valence": {"O 2p": 0.42, "Ag 4d": 0.574}, "conduction": {"Nb 4d": 0.975, "Ag 4d": 0.021}}, "gap_eV": {"r²SCAN": 1.678, "HSE06": 2.692, "dielectric-dependent hybrid": 2.651, "that hybrid with spin–orbit coupling": 2.558}, "structure_before_relaxing_A": {"symbols": ["O", "O", "O", "O", "O", "O", "O", "O", "O", "O", "O", "O", "Nb", "Nb", "Nb", "Sb", "Ag", "Ag", "Ag", "Ag"], "cell": [[5.478, 0.0, 0.0], [0.0, 5.478, 0.0], [0.0, 0.0, 7.903133]], "positions": [[1.23255, 1.50645, -0.197595], [3.97155, 1.23255, 0.197595], [1.50645, 4.24545, -0.197595], [4.24545, 3.97155, 0.197595], [0.273878, 0.0, 1.975783], [2.465122, 2.739, 1.975783], [1.50645, 1.23255, 4.149161], [4.24545, 1.50645, 3.753972], [1.23255, 3.97155, 4.149161], [3.97155, 4.24545, 3.753972], [-0.273878, 0.0, 5.927349], [3.012878, 2.739, 5.927349], [0.0, 0.0, 0.0], [2.739, 2.739, 0.0], [0.0, 0.0, 3.951566], [2.739, 2.739, 3.951566], [2.739, 0.0, 1.975783], [0.0, 2.739, 1.975783], [2.739, 0.0, 5.927349], [0.0, 2.739, 5.927349]]}, "structure_after_relaxing_A": {"symbols": ["O", "O", "O", "O", "O", "O", "O", "O", "O", "O", "O", "O", "Nb", "Nb", "Nb", "Sb", "Ag", "Ag", "Ag", "Ag"], "cell": [[5.478, 0.0, 0.0], [0.0, 5.478, 0.0], [-0.001983, 0.132141, 7.91055]], "positions": [[1.129385, 1.740481, 7.715621], [3.868298, 1.132093, 0.195741], [1.607719, 4.478048, 7.714809], [4.346632, 3.86966, 0.194929], [0.271035, 0.037689, 1.978691], [2.441461, 2.776179, 1.984227], [1.60853, 1.204993, 4.170511], [4.33786, 1.672337, 3.741673], [1.138158, 3.937804, 4.168877], [3.867488, 4.405148, 3.740039], [5.204982, 0.094452, 5.931859], [3.034556, 2.833962, 5.926323], [0.0, 0.0, -0.0], [2.739, 2.739, -0.0], [-0.000991, 0.066071, 3.955275], [2.738009, 2.805071, 3.955275], [2.713649, 0.033096, 1.966843], [0.009378, 2.780662, 1.973295], [2.762368, 0.099046, 5.943707], [-0.011361, 2.829479, 5.937255]]}}], "superlattice": {"thicknesses_A": {"AgNb₀.₇₅Sb₀.₂₅O₃": 21.8, "SrHf₀.₂₅Ge₀.₇₅O₃": 25.3}, "atoms_held": [1, 3, 6, 8, 11, 14, 17, 20, 23, 26, 29, 31, 34, 36, 39, 42, 45, 48, 51, 53, 56, 59, 63, 66, 70, 73, 76, 79, 82, 85, 89, 92, 95, 98, 102, 105, 108, 111, 115, 118], "structure_before_relaxing_A": {"symbols": ["O", "O", "O", "O", "O", "O", "O", "O", "O", "O", "O", "O", "O", "O", "O", "O", "O", "O", "O", "O", "O", "O", "O", "O", "O", "O", "O", "O", "O", "O", "O", "O", "O", "Nb", "Nb", "Nb", "Nb", "Nb", "Nb", "Nb", "Nb", "Sb", "Sb", "Sb", "Ag", "Ag", "Ag", "Ag", "Ag", "Ag", "Ag", "Ag", "Ag", "Ag", "Ag", "O", "O", "O", "O", "O", "O", "O", "O", "O", "O", "O", "O", "O", "O", "O", "O", "O", "O", "O", "O", "O", "O", "O", "O", "O", "O", "O", "O", "O", "O", "O", "O", "O", "O", "O", "O", "O", "O", "O", "Hf", "Hf", "Hf", "Ge", "Ge", "Ge", "Ge", "Ge", "Ge", "Ge", "Ge", "Ge", "Ge", "Sr", "Sr", "Sr", "Sr", "Sr", "Sr", "Sr", "Sr", "Sr", "Sr", "Sr", "Sr", "Sr"], "cell": [[5.478, 0.0, 0.0], [0.0, 5.478, 0.0], [-0.005749, 0.362783, 47.074584]], "positions": [[1.125619, 1.971123, 46.879655], [1.129385, 1.740481, 7.715621], [1.127402, 1.872622, 15.626171], [3.866315, 1.264234, 8.106291], [3.864332, 1.396375, 16.016841], [1.603953, 4.70869, 46.878843], [1.607719, 4.478048, 7.714809], [1.605736, 4.610189, 15.625359], [4.344649, 4.001801, 8.105479], [4.342666, 4.133942, 16.016029], [0.271035, 0.037689, 1.978691], [0.269052, 0.16983, 9.889241], [0.267069, 0.301971, 17.799791], [2.441461, 2.776179, 1.984227], [2.439478, 2.90832, 9.894777], [2.437495, 3.040461, 17.805327], [1.60853, 1.204993, 4.170511], [1.606547, 1.337134, 12.081061], [1.604564, 1.469275, 19.991611], [4.33786, 1.672337, 3.741673], [4.335877, 1.804478, 11.652223], [4.333894, 1.936619, 19.562773], [1.138158, 3.937804, 4.168877], [1.136175, 4.069945, 12.079427], [1.134192, 4.202086, 19.989977], [3.867488, 4.405148, 3.740039], [3.865505, 4.537289, 11.650589], [3.863522, 4.66943, 19.561139], [5.204982, 0.094452, 5.931859], [5.202999, 0.226593, 13.842409], [3.034556, 2.833962, 5.926323], [3.032573, 2.966103, 13.836873], [3.03059, 3.098244, 21.747423], [-0.0, -0.0, -0.0], [5.476017, 0.132141, 7.91055], [5.474034, 0.264282, 15.8211], [2.737017, 2.871141, 7.91055], [2.735034, 3.003282, 15.8211], [5.477009, 0.066071, 3.955275], [5.475026, 0.198212, 11.865825], [5.473043, 0.330353, 19.776375], [2.738009, 2.805071, 3.955275], [2.736026, 2.937212, 11.865825], [2.734043, 3.069353, 19.776375], [2.713649, 0.033096, 1.966843], [2.711666, 0.165237, 9.877393], [2.709683, 0.297378, 17.787943], [0.009378, 2.780662, 1.973295], [0.007395, 2.912803, 9.883845], [0.005412, 3.044944, 17.794395], [2.762368, 0.099046, 5.943707], [2.760385, 0.231187, 13.854257], [5.466639, 2.829479, 5.937255], [5.464656, 2.96162, 13.847805], [5.462673, 3.093761, 21.758355], [1.284804, 1.94383, 23.701016], [1.284713, 1.943644, 31.491961], [1.284622, 1.943458, 39.282906], [3.89205, 1.653638, 23.702524], [3.891959, 1.653452, 31.493469], [3.891868, 1.653266, 39.284414], [3.897526, 1.290297, 0.000775], [1.574998, 4.551044, 23.700973], [1.574907, 4.550858, 31.491918], [1.574816, 4.550672, 39.282863], [4.182244, 4.260852, 23.702482], [4.182153, 4.260666, 31.493427], [4.182062, 4.26048, 39.284372], [4.18772, 3.897511, 0.000733], [5.473513, 0.36326, 25.753946], [5.473422, 0.363074, 33.544891], [-0.004669, 0.362888, 41.335836], [2.732231, 3.102379, 25.705183], [2.73214, 3.102193, 33.496128], [2.732049, 3.102007, 41.287073], [1.395673, 1.701272, 27.598039], [1.395582, 1.701086, 35.388984], [1.395491, 1.7009, 43.179929], [4.134434, 1.764421, 27.596318], [4.134343, 1.764235, 35.387263], [4.134252, 1.764049, 43.178208], [1.332523, 4.440074, 27.598125], [1.332432, 4.439888, 35.38907], [1.332341, 4.439702, 43.180015], [4.071283, 4.503223, 27.596404], [4.071192, 4.503037, 35.387349], [4.071101, 4.502851, 43.178294], [5.471534, 0.363422, 21.649552], [5.471443, 0.363236, 29.440497], [5.471352, 0.36305, 37.231442], [5.471261, 0.362864, 45.022387], [2.734726, 3.102117, 29.489259], [2.734635, 3.101931, 37.280204], [2.734544, 3.101745, 45.071149], [5.472524, 0.363341, 23.701749], [5.472433, 0.363155, 31.492694], [5.472342, 0.362969, 39.283639], [2.733524, 3.102341, 23.701749], [2.733433, 3.102155, 31.492694], [2.733342, 3.101969, 39.283639], [2.739, 2.739, 0.0], [5.472478, 0.363248, 27.597221], [5.472387, 0.363062, 35.388166], [5.472296, 0.362876, 43.179111], [2.733478, 3.102248, 27.597221], [2.733387, 3.102062, 35.388166], [2.733296, 3.101876, 43.179111], [2.733461, 0.363223, 25.738763], [2.73337, 0.363037, 33.529708], [2.733279, 0.362851, 41.320653], [5.472579, 3.102252, 25.738784], [5.472488, 3.102066, 33.529729], [5.472397, 3.10188, 41.320674], [2.733587, 0.363459, 21.664735], [2.733496, 0.363273, 29.45568], [2.733405, 0.363087, 37.246625], [2.733314, 0.362901, 45.03757], [5.472377, 3.102244, 29.455658], [5.472286, 3.102058, 37.246603], [5.472195, 3.101872, 45.037548]]}, "structure_after_relaxing_A": {"symbols": ["O", "O", "O", "O", "O", "O", "O", "O", "O", "O", "O", "O", "O", "O", "O", "O", "O", "O", "O", "O", "O", "O", "O", "O", "O", "O", "O", "O", "O", "O", "O", "O", "O", "Nb", "Nb", "Nb", "Nb", "Nb", "Nb", "Nb", "Nb", "Sb", "Sb", "Sb", "Ag", "Ag", "Ag", "Ag", "Ag", "Ag", "Ag", "Ag", "Ag", "Ag", "Ag", "O", "O", "O", "O", "O", "O", "O", "O", "O", "O", "O", "O", "O", "O", "O", "O", "O", "O", "O", "O", "O", "O", "O", "O", "O", "O", "O", "O", "O", "O", "O", "O", "O", "O", "O", "O", "O", "O", "O", "Hf", "Hf", "Hf", "Ge", "Ge", "Ge", "Ge", "Ge", "Ge", "Ge", "Ge", "Ge", "Ge", "Sr", "Sr", "Sr", "Sr", "Sr", "Sr", "Sr", "Sr", "Sr", "Sr", "Sr", "Sr", "Sr"], "cell": [[5.478, 0.0, 0.0], [0.0, 5.478, 0.0], [-0.005749, 0.362783, 47.074584]], "positions": [[1.373925, 1.7811, 46.880267], [1.129385, 1.740481, 7.715621], [1.107205, 1.913833, 15.669949], [3.866315, 1.264234, 8.106291], [3.847681, 1.375017, 16.026933], [1.39962, 4.457122, 46.895714], [1.607719, 4.478048, 7.714809], [1.611689, 4.610824, 15.585152], [4.344649, 4.001801, 8.105479], [4.352952, 4.139523, 15.981499], [0.232927, 0.017231, 1.971667], [0.269052, 0.16983, 9.889241], [0.257162, 0.210776, 17.765536], [2.444322, 2.704415, 1.91866], [2.439478, 2.90832, 9.894777], [2.467567, 3.150063, 17.804632], [1.610769, 1.191177, 4.135279], [1.606547, 1.337134, 12.081061], [1.658044, 1.448323, 19.856996], [4.363923, 1.677151, 3.738234], [4.335877, 1.804478, 11.652223], [4.3554, 1.946052, 19.483862], [1.137538, 3.930079, 4.122011], [1.136175, 4.069945, 12.079427], [1.175734, 4.236125, 20.067258], [3.85974, 4.412937, 3.717422], [3.865505, 4.537289, 11.650589], [3.851655, 4.714861, 19.675327], [5.20183, 0.079234, 5.930714], [5.202999, 0.226593, 13.842409], [3.013116, 2.830154, 5.905426], [3.032573, 2.966103, 13.836873], [3.034679, 2.99612, 21.730387], [0.019746, 0.009893, 0.072783], [5.476017, 0.132141, 7.91055], [5.602992, 0.286805, 15.78013], [2.737017, 2.871141, 7.91055], [2.863696, 2.987397, 15.843205], [5.473311, 0.058987, 3.982898], [5.475026, 0.198212, 11.865825], [5.494621, 0.345574, 19.722661], [2.742378, 2.796689, 3.887713], [2.736026, 2.937212, 11.865825], [2.754119, 3.072404, 19.782178], [2.754751, 0.061163, 1.862718], [2.711666, 0.165237, 9.877393], [2.747964, 0.277113, 17.777913], [-0.00582, 2.790986, 1.862172], [0.007395, 2.912803, 9.883845], [0.051339, 3.07913, 17.796391], [2.748344, 0.091318, 5.917828], [2.760385, 0.231187, 13.854257], [5.459278, 2.821672, 5.91064], [5.464656, 2.96162, 13.847805], [5.474113, 3.070577, 21.91811], [1.528645, 1.691531, 23.722374], [1.284713, 1.943644, 31.491961], [1.279272, 1.948998, 39.277693], [4.083151, 1.818391, 23.936829], [3.891959, 1.653452, 31.493469], [3.888028, 1.654621, 39.313793], [4.051531, 1.389444, 0.035561], [1.384998, 4.324493, 23.606917], [1.574907, 4.550858, 31.491918], [1.576069, 4.55504, 39.280775], [3.955966, 4.473066, 23.844414], [4.182153, 4.260666, 31.493427], [4.179662, 4.261091, 39.316933], [4.08144, 4.065649, 0.055442], [5.567937, 0.312131, 25.784853], [5.473422, 0.363074, 33.544891], [0.045492, 0.370051, 41.361598], [2.607387, 3.146646, 25.746056], [2.73214, 3.102193, 33.496128], [2.672307, 3.101123, 41.317058], [1.371033, 1.722201, 27.653356], [1.395582, 1.701086, 35.388984], [1.379449, 1.719859, 43.276927], [4.107819, 1.741014, 27.548823], [4.134343, 1.764235, 35.387263], [4.12006, 1.752757, 43.158953], [1.353992, 4.457475, 27.702218], [1.332432, 4.439888, 35.38907], [1.346662, 4.459794, 43.26862], [4.090603, 4.473012, 27.590908], [4.071192, 4.503037, 35.387349], [4.086019, 4.493284, 43.150131], [5.307497, 0.478526, 21.66731], [5.429066, 0.377709, 29.450502], [5.471352, 0.36305, 37.231442], [5.369341, 0.359801, 45.081464], [2.775705, 3.081389, 29.508461], [2.734635, 3.101931, 37.280204], [2.855911, 3.11559, 45.10974], [5.468906, 0.353948, 23.72722], [5.472433, 0.363155, 31.492694], [5.474602, 0.365079, 39.298314], [2.748078, 3.076584, 23.802304], [2.733433, 3.102155, 31.492694], [2.728026, 3.103648, 39.292627], [2.720601, 2.748234, 0.014881], [5.482029, 0.355231, 27.615036], [5.472387, 0.363062, 35.388166], [5.466139, 0.366644, 43.220098], [2.71889, 3.104529, 27.629049], [2.733387, 3.102062, 35.388166], [2.740057, 3.106544, 43.208695], [2.738479, 0.364758, 25.781737], [2.73337, 0.363037, 33.529708], [2.72936, 0.364813, 41.347526], [5.468837, 3.100549, 25.760455], [5.472488, 3.102066, 33.529729], [5.476087, 3.103596, 41.347441], [2.731521, 0.286246, 21.869921], [2.73946, 0.365079, 29.472483], [2.733405, 0.363087, 37.246625], [2.739875, 0.368061, 45.082528], [5.460706, 3.096617, 29.469861], [5.472286, 3.102058, 37.246603], [5.464638, 3.108793, 45.080704]]}}, "run_times": ["r²SCAN relaxation of a strained layer in the DFT code, 4 runs (20 atoms): 43 to 75 s each on 16 vCPUs (AMD EPYC, Intel Xeon).", "r²SCAN bands and permittivity of a strained layer in the DFT code, 2 runs (20 atoms): 104 to 348 s each on 16 vCPUs (AMD EPYC, Intel Xeon).", "r²SCAN, HSE06, dielectric-dependent hybrid and spin–orbit levels of a strained layer in the DFT code, 2 runs (20 atoms): 245 to 270 s each on 16 vCPUs (Intel Xeon).", "r²SCAN relaxation of the superlattice (120 atoms): 453 s on 16 vCPUs (Intel Xeon)."]}